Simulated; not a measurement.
{"formula": "Nb3AuC2", "space_group": "P6_3/mmc", "property": "Mössbauer parameters", "of": {"nucleus": "197Au"}, "method": {"name": "r²SCAN", "program": "dft", "known_error": "Those of linear gold(I) were 11 to 38% too small, and those of square-planar gold(III) up to 1.9 mm/s off, most of all where the measured one is near zero."}, "notes": ["Spin–orbit coupling is left out, which can move the gradients at and beside Au. In our tests it moved some heavy elements' by next to nothing, and Bi's in Bi₂Se₃ by over half.", "The line was fitted to shifts from −1.47 to +2.45 mm/s, so one outside that range may be further off."], "structure": {"cell": {"a": 3.212, "c": 18.593}, "sites": [["Nb", "2a", 0, 0, 0], ["Nb", "4f", "1/3", "2/3", 0.1296], ["Au", "2b", 0, 0, 0.25], ["C", "4f", "1/3", "2/3", 0.5724]], "relaxed_in": "r²SCAN", "starting_structure": "a calculated one from the Open Quantum Materials Database"}, "values": {"sites": {"Au": {"isomer_shift_mm_per_s": null, "quadrupole_splitting_mm_per_s": -3.24, "Vzz_1e21_V_per_m2": -30.5, "asymmetry": 0, "Vzz_axis": "along c"}}}, "ground_state": {"method": "r²SCAN", "program": "dft", "energy_above_hull_meV_per_atom": 43, "magnetic_order": "none"}, "notes_on_the_results": {"notes": ["The parameters are for atoms at rest. Velocities are for the γ ray of 77.3 keV. The splitting has the sign of eQVzz, for the ground level's tabulated quadrupole moment Q of +547 mb (Stone, IAEA, INDC(NDS)-0833, 2021).", "At Au the isomer shift comes out as +4.72 mm/s.", "By Löwdin's projections in the DFT code, Au's d orbitals hold 9.57 electrons, and dxy + dx²−y² − (dxz + dyz)/2 − dz² is +0.07, with z along the axis of Vzz. These counts move charge from anions to cations, so they compare only between sites with like neighbours, and to about 0.03 electron. A positive imbalance makes Vzz more positive, but uneven p orbitals, which aren't counted, often outweigh it.", "The isomer shift is against a source in Pt, from the density at the nucleus by a straight line that is fitted to the measured shifts of 12 sites. It misses those by nearly a fifth of their range, so the shift isn't given as a value."]}, "run_times": {"this_property": ["r²SCAN single point with electric field gradients (12 atoms, 1,600 k-points): 41 s on 4 vCPUs (Intel Xeon).", "r²SCAN single point with electric field gradients on a coarser k-mesh as a check (12 atoms, 675 k-points): 20 s on 4 vCPUs (Intel Xeon).", "r²SCAN single point (12 atoms, 675 k-points): 18 s on 4 vCPUs (AMD EPYC).", "Together these used 5.3 vCPU-minutes."]}}